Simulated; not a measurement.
{"formula": "Zn2Si2As3P", "space_group": "C2", "property": "point defect", "of": {"defect": "Si on Zn's site"}, "method": {"name": "HSE06 supercell at one k-point, with the atoms held where r²SCAN left them after a search in PBEsol, and corrected for its size", "program": "VASP 6.6.1, with our DFT code for the band gap and the permittivities, and pydefect 0.10.1 for the correction", "known_error": "This sort of defect wasn't checked systematically, but donors' levels deeper than 0.1 eV were 0.3 eV from measured ones on average, and anion vacancies' 0.5 eV."}, "notes": ["Charges from +2 to −2 were calculated, in a supercell of 48 atoms whose images lie 10.3 Å apart. There, at one mean-value k-point, away from Γ, VASP relaxed 18 defect structures with PBEsol, and then, with r²SCAN, the best at each charge that the defect held. A relaxation stops, often at its first step in the second functional, once it is predicted to gain under 4 meV more in the first or 8 meV in the second, and that gain is counted. One that runs out of steps may have up to 50 meV left. The size correction (after Kumagai and Oba) uses a static permittivity of 12.2 to 12.3 by axis.", "Only the nearest neighbours are listed, so longer bonds may be left out.", "The remaining notes are on the crystal's structure and ground state.", "The gap in r²SCAN is typically 20 to 30% too narrow, by our tests."], "caution": "Some of these results are doubtful; see the notes after them.", "structure": {"cell": {"a": 12.112, "b": 5.557, "c": 5.537, "beta": 116.85}, "sites": [["Zn", "4c", 0.1212, 0, 0.8621], ["Si", "4c", 0.1232, 0.514, 0.3786], ["As", "2a", 0, 0.2726, 0], ["As", "4c", 0.2499, 0.7599, 0.2611], ["P", "2b", 0, 0.74, 0.5]], "relaxed_in": "r²SCAN", "starting_structure": "a calculated one from the Materials Project"}, "values": {"host_band_gap_eV": 1.79, "stable_charges": [2, 1, 0], "transition_levels": [{"charges": "+2/+1", "above_valence_band_eV": 1.22, "below_conduction_band_eV": 0.57}, {"charges": "+1/0", "above_valence_band_eV": 1.41, "below_conduction_band_eV": 0.38}]}, "ground_state": {"method": "r²SCAN", "program": "our DFT code", "energy_above_hull_meV_per_atom": 4, "magnetic_order": "none"}, "notes_on_the_results": {"notes": ["VASP then ran HSE06 on four of the defect's structures and on the perfect cell, with the atoms held. Those are the states that were stable in r²SCAN or might become so, and the hybrid hasn't tested any other charge. The valence-band top is the perfect cell's highest level, moved by r²SCAN's step from its k-point to the true top, and the gap of 1.8 eV is HSE06's by our DFT code.", "As the Fermi level rises through the gap, the defect's charge goes from +2 to +1, then 0. (+2/+1) lies 1.22 eV above the valence-band top and 0.57 eV below the conduction-band bottom. (+1/0) lies 1.41 eV above the valence-band top and 0.38 eV below the conduction-band bottom. No negative state was found to be stable in the gap (though the crossing (0/−1) lies only 0.14 eV inside the conduction band).", "Counting from the valence-band top, the study from r²SCAN's energies, in the same gap, has (+2/+1) at 1.14 eV; (+1/0) at 1.42 eV.", "At a charge of +2, it has 1 P at 2.33 Å and 3 As at 2.40 Å, where Zn had 1 P at 2.37 Å and 3 As at 2.45 Å. At a charge of +1, with one unpaired electron and 46% of the atoms' spin on one Si and one As, it has 1 P at 2.31 Å and 3 As at 2.41 to 2.45 Å, where Zn had 1 P at 2.37 Å and 3 As at 2.45 Å. At a charge of 0, it has 1 P at 2.34 Å, 2 As at 2.39 to 2.43 Å and 1 Zn at 2.83 Å, where Zn had 1 P at 2.37 Å and 3 As at 2.45 Å (of which 1 As is now 3.56 Å away), and lies 1.3 Å off the site.", "The charge +1 is stable by only 0.09 eV, which is within this method's error, so it may not be stable at all."]}, "run_times": {"this_property": ["Our DFT code, r²SCAN single point (8 atoms, 60 k-points): 9 s on 4 vCPUs (AMD EPYC).", "Our DFT code, HSE06 single point with band energies (8 atoms, 5×5×5 k-mesh, bands at 3 k-points): 1.8 min on 16 vCPUs (AMD EPYC).", "Our DFT code, r²SCAN single point with band energies (8 atoms, 135 k-points, bands at 4 k-points): 13 s on 4 vCPUs (AMD EPYC).", "Our DFT code, r²SCAN DFPT Γ-point phonons, permittivity and Born charges with their ground state (8 atoms, 128 k-points, 9×9×9 k-mesh for the density and further k-points of its own for the field's response): 88 s on 16 vCPUs (AMD EPYC).", "pydefect, finite-size charge corrections, 20 runs: 2 to 3 s each on 4 vCPUs, summing to 41 s.", "Its runs, timed or not, include those on the perfect crystal, and the semilocal search for the defect's structures."]}}